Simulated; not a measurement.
{"formula": "Co3Ga3Ge", "space_group": "R-3m", "property": "orbital make-up of the electronic states", "method": {"name": "r²SCAN, with Löwdin's projections of the states", "program": "our DFT code", "known_error": "In our tests on 61 crystals, our DFT code and VASP agreed within 0.05 eV on a centre and 1 point on a share nine times in ten, but another choice of orbitals often changes a share by 10 to 60% of itself, and typically moves a centre by 0.1 eV, or by 0.3 for an early metal's d and 0.7 for a metal's p."}, "notes": ["Our DFT code projects the states on free atoms' orbitals, made orthogonal by Löwdin's method, and our own script averages over energy, so counts and shares are approximate.", "A shell's centre is the mean energy of the middle 80% of its filled states, over all its element's atoms, and its marks are the means around their 10% and 90% points. Its count includes its share of the bonds, so a formally empty shell has one too.", "Energies are from the Fermi level, and states are counted down to −12 eV, or −17 for Ga 4s, Ga 4p, Ge 4s and Ge 4p. A shell may have gaps between its marks, so its centre is a mean and needn't be a level. Weight in a distant band can pull a mark far out, and the centre too.", "Densities of states are of both spins, and are converged to about 5%, except beside narrow peaks and in dips. Those at the Fermi level are averaged over about 0.1 eV, so beside a steep edge they take in its tail.", "The rest of the states lies in shells that aren't named, such as most elements' outer s, or in no orbital, as between the atoms. Most metals' empty p shells aren't projected on, so their neighbours' counts and shares take in part of that weight.", "The remaining notes are on the crystal's structure and ground state.", "r²SCAN puts the magnetic metals Cr, Fe and Co too low in energy beside many of their compounds, so one that has been made can seem unstable, most of all where that element is among its competing phases.", "r²SCAN can give a metal moments that are too large, or that the real one lacks, and can choose the wrong order."], "values": {"filled_shells": {"Co 3d": {"electrons_per_atom": 8.0, "centre_eV": -1.99, "lower_mark_eV": -4.2, "upper_mark_eV": -0.9}, "Ga 4s": {"electrons_per_atom": 1.1, "centre_eV": -7.66, "lower_mark_eV": -10.8, "upper_mark_eV": -4.4}, "Ga 4p": {"electrons_per_atom": 2.2, "centre_eV": -4.62, "lower_mark_eV": -9.8, "upper_mark_eV": -1.3}, "Ge 4s": {"electrons_per_atom": 1.3, "centre_eV": -9.79, "lower_mark_eV": -12.1, "upper_mark_eV": -5.4}, "Ge 4p": {"electrons_per_atom": 2.8, "centre_eV": -4.73, "lower_mark_eV": -8.7, "upper_mark_eV": -1.5}}, "states_at_the_fermi_level_per_eV_per_atom": 0.4, "mean_states_per_eV_per_atom_in_ranges_from_the_fermi_level": {"−1.5 to 0 eV": 1.01, "−0.3 to 0 eV": 0.39, "0 to 0.3 eV": 0.4, "0 to 1.5 eV": 0.44}, "shares_at_the_fermi_level_percent": {"Co 3d": 63, "Ga 4p": 20, "Ge 4p": 8, "Ga 4s": 2, "Ge 4s": 1, "the rest": 5}, "states_at_the_fermi_level_per_eV_per_atom_of_its_element": {"Co 3d": 0.59, "Ga 4s": 0.023, "Ga 4p": 0.19, "Ge 4s": 0.027, "Ge 4p": 0.23}}, "structure": {"cell": {"a": 7.966, "c": 4.949}, "sites": [["Co", "9d", 0.5, 0, 0.5], ["Ga", "9e", 0.5, 0, 0], ["Ge", "3a", 0, 0, 0]], "relaxed_in": "r²SCAN", "starting_structure": "a calculated one from the Alexandria database"}, "ground_state": {"method": "r²SCAN", "program": "our DFT code", "energy_above_hull_meV_per_atom": 73, "magnetic_order": "ferromagnetic"}, "notes_on_the_results": {"notes": ["Within 1.5 eV of the Fermi level the density of states, per eV and atom and averaged over about 0.1 eV, is highest (1.93) at −1.00 eV. It stays above half of that from −2.28 to −0.83 eV, which reaches beyond those 1.5 eV. Within 1.5 eV of the Fermi level it is lowest (0.34) at +1.45 eV."]}, "run_times": {"this_property": ["Our DFT code, r²SCAN single point with density of states (7 atoms, 9×9×9 k-mesh, 16×16×16 k-mesh for the density of states, spin-polarised): 32 s on 16 vCPUs (AMD EPYC)."]}}